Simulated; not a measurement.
{"formula": "K2(OH)Br", "space_group": "P2_1/m", "property": "orbital make-up of the electronic states", "method": {"name": "r²SCAN, with Löwdin's projections of the states", "program": "our DFT code", "known_error": "In our tests on 61 crystals, our DFT code and VASP agreed within 0.05 eV on a centre and 1 point on a share nine times in ten, but another choice of orbitals often changes a share by 10 to 60% of itself, and typically moves a centre by 0.1 eV, or by 0.3 for an early metal's d and 0.7 for a metal's p."}, "notes": ["Our DFT code projects the states on free atoms' orbitals, made orthogonal by Löwdin's method, and our own script averages over energy, so counts and shares are approximate.", "A shell's centre is the mean energy of the middle 80% of its filled states, over all its element's atoms, and its marks are the means around their 10% and 90% points. Its count includes its share of the bonds, so a formally empty shell has one too.", "What a shell has below the lowest energy that is counted, as in the 2s bands of N, O and F, is left out, so its count can be short.", "Energies are from the valence-band top, and states are counted down to −12 eV, or −17 for K 3p. A shell may have gaps between its marks, so its centre is a mean and needn't be a level. Weight in a distant band can pull a mark far out, and the centre too.", "The shares of the highest filled and the lowest empty state are means over any states that are degenerate with them. Those within 0.3 eV can differ, since a flatter band nearby can outweigh that state.", "These states are calculated without spin–orbit coupling, which would split Br 4p.", "The remaining notes are on the crystal's structure and ground state.", "The gap in r²SCAN is typically 20 to 30% too narrow, by our tests."], "caution": "Some of these results are doubtful; see the notes after them.", "values": {"filled_shells": {"K 3p": {"electrons_per_atom": 6.0, "centre_eV": -11.82, "lower_mark_eV": -12.1, "upper_mark_eV": -11.6}, "O 2p": {"electrons_per_atom": 5.2, "centre_eV": -0.97, "lower_mark_eV": -3.9, "upper_mark_eV": -0.1}, "H 1s": {"electrons_per_atom": 0.3, "centre_eV": -3.85, "lower_mark_eV": -3.9, "upper_mark_eV": -3.8}, "Br 4p": {"electrons_per_atom": 5.7, "centre_eV": -1.25, "lower_mark_eV": -1.5, "upper_mark_eV": -0.8}}, "shares_within_0.3_eV_of_the_valence_band_top_percent": {"O 2p": 91, "Br 4p": 4, "the rest": 5}, "shares_within_0.3_eV_of_the_conduction_band_bottom_percent": {"H 1s": 2, "Br 4p": 1, "O 2p": 1, "the rest": 95}, "shares_of_the_highest_filled_state_percent": {"O 2p": 83, "Br 4p": 15, "the rest": 3}, "shares_of_the_lowest_empty_state_percent": {"H 1s": 2, "O 2p": 1, "the rest": 97}}, "structure": {"cell": {"a": 6.71, "b": 4.248, "c": 8.47, "beta": 108.15}, "sites": [["K", "2e", 0.205, 0.25, 0.3818], ["K", "2e", 0.2098, 0.25, 0.966], ["O", "2e", 0.8135, 0.25, 0.8281], ["H", "2e", 0.6622, 0.25, 0.7887], ["Br", "2e", 0.6784, 0.25, 0.3]], "relaxed_in": "r²SCAN", "starting_structure": "a calculated one from the Materials Project"}, "ground_state": {"method": "r²SCAN", "program": "our DFT code", "energy_above_hull_meV_per_atom": 3, "magnetic_order": "none"}, "notes_on_the_results": {"notes": ["The highest energy at which K 3p holds most of the states is −11.53 eV, and the next band begins 7.60 eV above that.", "The rest of the states lies in shells that aren't named, such as most elements' outer s, or in no orbital, as between the atoms. At the conduction-band bottom it is so large that the named shells are a poor description. Most metals' empty p shells aren't projected on, so their neighbours' counts and shares take in part of that weight."]}, "run_times": {"this_property": ["Our DFT code, r²SCAN single point with density of states (10 atoms, 72 k-points, 819-point k-mesh for the density of states): 17 s on 16 vCPUs (AMD EPYC)."]}}